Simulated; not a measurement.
{"formula": "KCoRhF6", "space_group": "P312", "property": "Bader charges", "method": {"name": "r²SCAN+U (U = 2.3 eV on Co), with Bader's analysis of the density", "program": "our DFT code", "known_error": "In our tests on over 100 crystals, our DFT code's and VASP's mean charges of an element differed by 0.01 e in the median, and by about 0.3 e at most, in perchlorates, where our DFT code's match a calculation with all the electrons."}, "notes": ["A Bader charge is not an oxidation state: in a salt it's usually smaller, and in an alloy it also counts how the atoms share the space.", "Our own script averages the atoms' charges, and gives any maximum of the density on a bond between two like atoms of a non-metal or metalloid to those atoms.", "The remaining notes are on the crystal's structure and ground state.", "In our tests on five chlorides and bromides, the gap in r²SCAN with a U was up to 1.5 eV too narrow. We have tested no fluoride, whose gap may be several eV too narrow.", "r²SCAN+U can choose the wrong magnetic order, or give one to a crystal that really has none."], "caution": "The crystal's structure or ground state is in some doubt; see the notes after the results.", "values": {"mean_charges_e": {"K": 0.92, "Co": 1.55, "Rh": 1.66, "F": -0.69}, "mean_basin_volumes_Å3": {"K": 20.2, "Co": 9.4, "Rh": 12.1, "F": 15.1}}, "structure": {"cell": {"a": 5.34, "c": 5.746}, "sites": [["K", "1a", 0, 0, 0], ["Co", "1d", "1/3", "2/3", 0.5], ["Rh", "1f", "2/3", "1/3", 0.5], ["F", "6l", 0.3637, 0.0094, 0.686]], "relaxed_in": "r²SCAN+U (U = 2.3 eV on Co)", "starting_structure": "a calculated one from the Alexandria database"}, "ground_state": {"method": "r²SCAN+U", "program": "our DFT code", "energy_above_hull_meV_per_atom": 6, "magnetic_order": "ferromagnetic", "kind_of_order_is_decided_in_this_method": false}, "notes_on_the_results": {"notes": ["The basins leave out 7% of the cell, where the density is under 0.001 electrons per bohr³.", "The remaining notes are on the crystal's structure and ground state.", "The magnetic order is undecided, since the lowest states are too close to rank with confidence."]}, "run_times": {"this_property": ["Our DFT code, r²SCAN+U single point with Bader charges (9 atoms, 392 k-points, spin-polarised): 93 s on 4 vCPUs (Intel Xeon)."]}}